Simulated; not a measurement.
{"formula": "Mn2Ge", "space_group": "I4/mmm", "property": "magnetocrystalline anisotropy and orbital moments", "method": {"name": "r²SCAN with spin–orbit coupling, in the projected form, by second variation, summed by tetrahedra, without the spins' canting", "program": "dft", "known_error": "On 20 ferromagnetic metals in our tests, given their measured structures and orders, it had the measured easy direction for 16 and the anisotropy constant within a factor of two for 10, but another order can reverse its sign. r²SCAN has no unique form for spins that can tilt. On 60 random magnets with small cells, in the DFT code but with smearing, older PAW data and coarser k-meshes, the spin–orbit part in its multicollinear form, which we trust less, differed from the projected form's by a median of 21%, and had the other sign for 6."}, "notes": ["The anisotropy field is 2K/M, the magnetic hardness is √(K/μ₀M²), and the bound on the energy product is for a coercivity as large as that field.", "The anisotropy is for 0 K, and includes the dipolar energy. We haven't tested the orbital moments against measurements.", "The remaining notes are on the crystal's structure and ground state.", "r²SCAN can give a metal moments that are too large, or that the real one lacks, and can choose the wrong order.", "r²SCAN's large moments on Mn made several metals' volumes over 5% too large in our tests."], "caution": "The crystal's structure or ground state is in some doubt; see the notes after the results.", "values": {"anisotropy_constant_MJ_per_m3": 0.44, "anisotropy_energy_meV_per_magnetic_atom": 0.061, "easy_axis": "c", "direction_is_clear_of_the_k_point_error": true, "anisotropy_field_T": 1.5, "magnetic_hardness_parameter": 1.03, "bound_on_the_energy_product_kJ_per_m3": 103, "spin_magnetisation_T": 0.72, "orbital_moments_μB": {"spins along c": {"Mn1": 0.013, "Mn2": 0.013}, "spins along a": {"Mn1": 0.01, "Mn2": 0.01}}}, "structure": {"cell": {"a": 3.724, "c": 12.814}, "sites": [["Mn", "4c", 0, 0.5, 0], ["Mn", "4e", 0, 0, 0.1666], ["Ge", "4e", 0, 0, 0.3649]], "relaxed_in": "r²SCAN", "starting_structure": "a calculated one from the Alexandria database"}, "ground_state": {"method": "r²SCAN", "program": "dft", "energy_above_hull_meV_per_atom": 25, "magnetic_order": "ferrimagnetic"}, "notes_on_the_results": {"notes": ["In the calculated order, spins are parallel out to 2.63 Å, and opposed in half of the Mn1–Mn2 pairs at 2.83 Å and in all of the Mn2–Mn2 pairs at 3.39 Å. An element's sites are numbered as they come in the structure. The real crystal's pattern can be another.", "Spin–orbit coupling is added to the collinear state by second variation. In r²SCAN the spin moments within atomic spheres are Mn1 2.85; Mn2 3.75 and −3.79; Ge −0.05 and −0.13 μB.", "The easy axis is c. Spins at right angles to it, along a, cost 0.061 meV per magnetic atom more, so K = 0.44 MJ/m³, to within about 0.01 from the k-points and how they are summed.", "In meV per magnetic atom, the energy along a less that along c is made of +0.143 from spin–orbit coupling in second variation with smearing, +0.002 from removing the smearing and −0.084 from the dipolar fields between the atoms (without a sample's shape). Half the change in each element's spin–orbit energy is Mn +0.125, Ge +0.015. That splits what two elements cause together equally between them, and would add up to the first part if second order were exact.", "Orbital moments are means over a site's atoms, projected on orthogonalised (Löwdin) atomic orbitals, in second variation, and positive where parallel to the atom's spin.", "The dipolar part is summed over the spin density of the run without spin–orbit coupling. It leaves out each atom's field on itself, taking an atom to be all the points that lie nearest to it. With touching spheres as the atoms, it would be −0.083 meV per magnetic atom, in place of −0.084.", "In its projected form, r²SCAN sees the spin density only along the direction that is being tested, so a tilt of the spins away from that direction has no exchange field. Symmetry lets the spins cant when they lie along some of these directions. The projected form leaves out the energy of that canting, which can exceed the whole anisotropy, and reverse its sign.", "The finest k-mesh has 4,096 points. The directions' energies are summed on it by tetrahedra, which have no smearing but converge more slowly with the k-mesh. The density, the spin and orbital moments and the elements' shares have a Gaussian smearing of 0.1 eV. The PAW data and the cutoff, of 528 eV, are the defaults of the DFT code.", "The remaining notes are on the crystal's structure and ground state.", "Another structure of this formula, one built by analogy with a form of Ni₂Ge, in space group Pnma, lies 11 meV per atom below the crystal.", "In its magnetic order, a distortion shifts atoms by up to 0.02 Å, which is averaged out in the structure that is given."]}, "run_times": {"this_property": ["r²SCAN single point (6 atoms, 512 k-points, spin-polarised): 16 s on 4 vCPUs (Intel Xeon).", "NumPy and SciPy, dipolar sum over the spin density: 3 s on 4 vCPUs (Intel Xeon).", "r²SCAN single point with force-theorem magnetic anisotropy, continued from the converged state, 2 runs (6 atoms, 512 k-points, spin-polarised): 58 s and 3.0 min (4,096-point k-mesh for the non-self-consistent bands) on 4 vCPUs (Intel Xeon).", "Together these used 17 vCPU-minutes."]}}